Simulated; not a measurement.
{"formula": "Cs3NaMg2Pb2", "space_group": "Pm", "property": "spin–orbit splittings at the band edges", "method": {"name": "r²SCAN with spin–orbit coupling", "program": "dft", "known_error": "In our tests on 11 semiconductors with no atom heavier than tellurium, r²SCAN's split-off energies were typically 5% under the measured ones (in Carrier and Wei, arXiv:cond-mat/0403409), while its gaps are usually too narrow, and its spin splittings have had only one test against measurement (Sakano et al., arXiv:1205.3005)."}, "notes": ["The bands, and so the gap, were made self-consistent with spin–orbit coupling, with no atom moved.", "Coordinates of k are in the reciprocal axes of the conventional cell.", "The remaining notes are on the crystal's structure and ground state.", "The ground state's two gaps alone don't show whether spin–orbit coupling has inverted the bands.", "Without spin–orbit coupling, the gap in r²SCAN of a compound of Pb, Bi or Po can be far wider than the real one, as it is in PbTe and Bi₂Te₃.", "With spin–orbit coupling a gap in r²SCAN is usually too narrow, unless the bands are inverted, so it needn't be nearer the real one than the gap without."], "caution": "Some of these results are doubtful; see the notes after them.", "values": {"r²SCAN_gap_without_the_coupling_eV": 0.24, "r²SCAN_gap_with_the_coupling_eV": 0.07, "valence_top_at": "near k = (0.01, 0.5, −0.24)", "conduction_bottom_at": "near k = (0, 0.02, 0.01)", "valence_spin_splitting_meV": 270, "conduction_spin_splitting_meV": 28, "conduction_spin_splitting_coefficient_α_eV_Å": 0.97}, "structure": {"cell": {"a": 7.712, "b": 6.623, "c": 7.384, "beta": 101.83}, "sites": [["Cs", "1a", 0, 0, 0], ["Cs", "1a", 0.3499, 0, 0.6736], ["Cs", "1b", 0.0751, 0.5, 0.4078], ["Na", "1b", 0.662, 0.5, 0.6955], ["Mg", "2c", 0.5614, 0.2474, 0.2196], ["Pb", "1a", 0.7943, 0, 0.4751], ["Pb", "1b", 0.3478, 0.5, 0.956]], "relaxed_in": "r²SCAN", "starting_structure": "a calculated one from the Open Quantum Materials Database"}, "ground_state": {"method": "r²SCAN", "program": "dft", "energy_above_hull_meV_per_atom": 46, "magnetic_order": "none"}, "notes_on_the_results": {"notes": ["In so narrow a gap the coupling may have inverted the bands, which this calculation doesn't check.", "Without the coupling, neither edge is a threefold level that lies clear of the other bands, so no split-off energy is given.", "Spins at the valence edge: the band's two branches lie 272 meV apart, with their spins along [0 1 0]. The edge is a valley away from the k-points at which time reversal makes them meet, so it has no linear coefficient. Of such points the band comes nearest to the edge at the zone-boundary point k = (0, 0.5, 0), 167 meV lower, near which its branches part by 2αk, with α of 1.46 eV Å roughly along [1 0 −2], 0.35 along [0 1 0], and next to nothing at right angles to both.", "Spins at the conduction edge: the band's two branches lie 28 meV apart. The edge lies 0.015 Å⁻¹ from Γ, where time reversal makes them meet, and 6.3 meV lower than the band there. Near Γ they part by 2αk, with a linear coefficient α of 0.97 eV Å along [0 1 0], 0.41 roughly along [0 0 1], and next to nothing at right angles to both. The spins mix Rashba's pattern with Dresselhaus's. Their component along any one axis makes up at most 81% of their squared length, with each direction of k weighted by its splitting squared. Rashba's pattern makes up 55% of the spins' squared length, with the same weights."]}, "run_times": {"this_property": ["r²SCAN+SOC single point with band energies (8 atoms, 40 k-points, with a search for the band edges over many further k-points): 63 s on 16 vCPUs (Intel Xeon)."]}}